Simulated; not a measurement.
{"formula": "Sc3MoO6", "space_group": "R-3", "property": "surface energy and band edges", "of": {"face": "(1 1 -2 0)", "terminations": ["O, with 2 Sc at 0.38 Å beneath it as cut", "O, with Sc at 0.18 Å beneath it as cut"]}, "method": {"name": "r²SCAN+U (U = 2.7 eV on Mo) on a slab, with HSE06 for the band edges that are marked so", "program": "our DFT code", "known_error": "Magnets with a gap are untested, and on ten faces of other crystals ionisation energies were on average 0.8 eV too low in r²SCAN and 0.4 eV off in HSE06, and up to 1.7 and 1.1 too low. No slab in those tests had a U."}, "notes": ["The slab was started in the crystal's magnetic order, and no other was tried at the face.", "The band edges are the crystal's own, and leave out the face's states in the gap, which either side may hold.", "The moments are sizes, for each element's outermost atoms, however deep those lie. Each is within a sphere whose radius is about 0.4 of its atom's shortest bond, so a change in that bond at the face changes the value by that alone.", "The cut breaks 16.6 Sc–O (2.11 to 2.22 Å) and 1.8 Mo–O (2.13 Å) bonds per nm², for the two new faces together.", "The slab's two sides differ, so its energy and stress are their means, and any pair of numbers is in the order of the terminations.", "With a U, the d or f electrons at a face may have several states, and no other was sought.", "The slab is bare and stoichiometric. A learned potential (PET-OMat) chose its cut and starting positions, from which r²SCAN+U relaxed it, with its middle held. A reconstruction may have been missed.", "The remaining notes are on the crystal's structure and ground state.", "In r²SCAN+U, our DFT code puts Mo₂O₃, of which our lists have no measured sample, 0.2 eV per Mo below a mixture of Mo and MoO₂, with the metal at its fitted energy. VASP, whose U acts on other orbitals, puts it 0.1 eV above. So the energy of a reaction in which trivalent Mo changes its valence is unsure by a few tenths of an eV per Mo, which can bear on the energy above the hull.", "The gap in r²SCAN+U may be too narrow, but a U on Mo or W can also open a gap in a crystal that is really a metal.", "r²SCAN+U can choose the wrong magnetic order, or give one to a crystal that really has none."], "caution": "Some of these results are doubtful; see the notes after them.", "values": {"mean_surface_energy_J_per_m2": 1.58, "ionisation_energy_eV": [5.24, 4.83], "electron_affinity_eV": [2.2, 1.79], "ionisation_energy_hse06_eV": [4.96, 4.57], "electron_affinity_hse06_eV": [1.85, 1.46], "filled_surface_states_above_valence_top_eV": 1.47, "empty_surface_states_below_conduction_bottom_eV": 0.72, "mean_tensile_surface_stress_averaged_over_directions_N_per_m": 0.8, "outer_atoms_move_out_from_slab_middle_A": [{"O": -0.08}, {"O": -0.02}], "moment_within_spheres_of_topmost_atoms_μB": [{"Mo": 1.67}, {"Mo": {"least": 0.92, "greatest": 1.62}}], "their_moment_within_spheres_in_the_crystal_μB": [{"Mo": 1.7}, {"Mo": 1.7}]}, "structure": {"cell": {"a": 8.915, "c": 10.51}, "sites": [["Sc", "18f", 0.0404, 0.2658, 0.2083], ["Mo", "3a", 0, 0, 0], ["Mo", "3b", 0, 0, 0.5], ["O", "18f", 0.0213, 0.218, 0.4005], ["O", "18f", 0.0273, 0.1875, 0.8674]], "relaxed_in": "r²SCAN+U (U = 2.7 eV on Mo)", "starting_structure": "a calculated one from the Alexandria database", "slab": {"atoms": 200, "thickness_A": 22.3, "surface_cell": {"a": 8.69, "b": 12.45, "gamma": 92.1}}}, "ground_state": {"method": "r²SCAN+U", "program": "our DFT code", "energy_above_hull_meV_per_atom": 18, "magnetic_order": "antiferromagnetic"}, "notes_on_the_results": {"notes": ["The slab has a gap of at most 0.9 eV. That may be because its faces have states of their own or charge passes between them, but also because its d or f electrons have filled other orbitals than in the crystal, so all its values are doubtful.", "Another cut of this face, which the learned potential puts about as low or lower, wasn't calculated to the end or failed a check."]}, "run_times": {"this_property": ["The learned potential PET-OMat, first guess at the structure, which DFT may not use (40 atoms): 12 s on 4 vCPUs (AMD EPYC).", "The learned potential PET-OMat, screening and relaxations of candidate slabs, 5 runs: from 11 s (at most 96 atoms) to 11 min (at most 200 atoms, 9 faces) on 16 vCPUs, summing to 17 min.", "Our DFT code, r²SCAN+U relaxation in a fixed cell, 4 runs (4 k-points, spin-polarised, cell with vacuum): from 2.8 min (80 atoms, 7 steps) to 7.6 min (160 atoms, 6 steps) on 16 vCPUs (AMD EPYC), summing to 23 min.", "Our DFT code, r²SCAN+U relaxation in a fixed cell, 2 runs (spin-polarised, cell with vacuum): 6.9 min (240 atoms, 4 k-points, 5 steps) and 10 min (200 atoms, 6 k-points, 7 steps) on 32 vCPUs (AMD EPYC).", "Our DFT code, r²SCAN+U single point, 3 runs (spin-polarised): from 6 s (40 atoms, 96 k-points) to 14 s (120 atoms, 9 k-points, cell with vacuum) on one H100 GPU, summing to 28 s.", "Our DFT code, r²SCAN+U single point, 12 runs (spin-polarised): from 48 s (40 atoms, 36 k-points) to 20 min (200 atoms, 6 k-points, cell with vacuum) on 16 vCPUs, summing to 62 min.", "Our DFT code, r²SCAN+U single point, 7 runs (spin-polarised): from 6.4 min (40 atoms, 525 k-points) to 79 min (200 atoms, 35 k-points, cell with vacuum) on 32 vCPUs, summing to 3.0 h.", "Our DFT code, r²SCAN+U single point with band energies, 2 runs (spin-polarised, cell with vacuum): 14 min (240 atoms, 4 k-points, bands at 14 k-points) and 19 min (200 atoms, 12 k-points, bands at 17 k-points) on 32 vCPUs (AMD EPYC).", "Our DFT code, r²SCAN+U single point with band energies (40 atoms, 16 k-points, bands at 1 k-point, spin-polarised): 21 s on 4 vCPUs (AMD EPYC 9R45).", "Our DFT code, r²SCAN+U single point with band energies (120 atoms, 9 k-points, bands at 20 k-points, spin-polarised, cell with vacuum): 12 min on 16 vCPUs (AMD EPYC).", "Our DFT code, HSE06 single point with band energies (40 atoms, 16 k-points, bands at 1 k-point, spin-polarised): 79 s on 32 vCPUs (AMD EPYC).", "Our DFT code, PBEsol+U single point (40 atoms, 9 k-points, spin-polarised): 14 s on 4 vCPUs (AMD EPYC 9R45).", "Our DFT code, HSE06 single point (40 atoms, 16 k-points, spin-polarised): 2.6 min on 16 vCPUs (AMD EPYC).", "Our DFT code, HSE06 single point, 3 runs (spin-polarised, cell with vacuum): from 67 min (160 atoms, 1 k-point) to 2.7 h (120 atoms, 4 k-points) on 32 vCPUs, summing to 5.6 h.", "Together these used 333 vCPU-hours and 28 s of an H100.", "These runs were for 6 cuts of its faces together."]}}